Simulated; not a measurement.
{"formula": "Co6NiRh", "space_group": "Amm2", "property": "orbital make-up of the electronic states", "method": {"name": "r²SCAN, with Löwdin's projections of the states", "program": "our DFT code", "known_error": "In our tests on 61 crystals, our DFT code and VASP agreed within 0.05 eV on a centre and 1 point on a share nine times in ten, but another choice of orbitals often changes a share by 10 to 60% of itself, and typically moves a centre by 0.1 eV, or by 0.3 for an early metal's d and 0.7 for a metal's p."}, "notes": ["Our DFT code projects the states on free atoms' orbitals, made orthogonal by Löwdin's method, and our own script averages over energy, so counts and shares are approximate.", "A shell's centre is the mean energy of the middle 80% of its filled states, over all its element's atoms, and its marks are the means around their 10% and 90% points. Its count includes its share of the bonds, so a formally empty shell has one too.", "Energies are from the Fermi level, and states are counted down to −12 eV. A shell may have gaps between its marks, so its centre is a mean and needn't be a level. Weight in a distant band can pull a mark far out, and the centre too.", "Densities of states are of both spins, and are converged to about 5%, except beside narrow peaks and in dips. Those at the Fermi level are averaged over about 0.1 eV, so beside a steep edge they take in its tail.", "The rest of the states lies in shells that aren't named, such as most elements' outer s, or in no orbital, as between the atoms. Most metals' empty p shells aren't projected on, so their neighbours' counts and shares take in part of that weight.", "The remaining notes are on the crystal's structure and ground state.", "r²SCAN puts the magnetic metals Cr, Fe and Co too low in energy beside many of their compounds, so one that has been made can seem unstable, most of all where that element is among its competing phases.", "r²SCAN can give a metal moments that are too large, or that the real one lacks, and can choose the wrong order."], "caution": "The crystal's structure or ground state is in some doubt; see the notes after the results.", "structure": {"cell": {"a": 3.524, "b": 7.153, "c": 7.168}, "sites": [["Co", "2a", 0, 0, 0], ["Co", "2b", 0.5, 0, 0.2441], ["Co", "4d", 0, 0.2426, 0.2426], ["Co", "4e", 0.5, 0.2497, 0.994], ["Ni", "2a", 0, 0, 0.4859], ["Rh", "2b", 0.5, 0, 0.7428]], "relaxed_in": "r²SCAN", "starting_structure": "a calculated one from the Alexandria database"}, "values": {"filled_shells": {"Co 3d": {"electrons_per_atom": 7.7, "centre_eV": -2.96, "lower_mark_eV": -5.1, "upper_mark_eV": -0.9}, "Ni 3d": {"electrons_per_atom": 8.8, "centre_eV": -2.35, "lower_mark_eV": -4.4, "upper_mark_eV": -0.9}, "Rh 4d": {"electrons_per_atom": 8.4, "centre_eV": -3.31, "lower_mark_eV": -5.6, "upper_mark_eV": -1.0}}, "states_at_the_fermi_level_per_eV_per_atom": 0.85, "mean_states_per_eV_per_atom_in_ranges_from_the_fermi_level": {"−1.5 to 0 eV": 1.15, "−0.3 to 0 eV": 0.81, "0 to 0.3 eV": 0.88, "0 to 1.5 eV": 1.14}, "shares_at_the_fermi_level_percent": {"Co 3d": 68, "Ni 3d": 10, "Rh 4d": 9, "the rest": 12}, "states_at_the_fermi_level_per_eV_per_atom_of_its_element": {"Co 3d": 0.77, "Ni 3d": 0.7, "Rh 4d": 0.62}}, "ground_state": {"method": "r²SCAN", "program": "our DFT code", "energy_above_hull_meV_per_atom": 32, "magnetic_order": "ferromagnetic"}, "notes_on_the_results": {"notes": ["Within 1.5 eV of the Fermi level the density of states, per eV and atom and averaged over about 0.1 eV, is highest (1.89) at −1.30 eV. Within 1.5 eV of the Fermi level it is lowest (0.58) at the upper end of that range.", "The remaining notes are on the crystal's structure and ground state.", "The ground state leaves out spin–orbit coupling, which is strong on Rh, and can change or remove the moments, and with them the order and any gap."]}, "run_times": {"this_property": ["Our DFT code, r²SCAN single point with density of states (8 atoms, 490 k-points, 3,211-point k-mesh for the density of states, spin-polarised): 3.1 min on 16 vCPUs (Intel Xeon)."]}}